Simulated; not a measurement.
{"formula": "HgCr2Se4", "space_group": "Fd-3m", "property": "sound speeds, the Debye temperature, and rough estimates of the thermal conductivity", "method": {"name": "Christoffel's equation for sound, starting from the crystal as relaxed in revPBE", "program": "dft", "run_in": "revPBE", "by_quantity": ["Debye temperature, longitudinal speed of sound, transverse speed of sound: revPBE, from the elastic constants"], "in_general": "The elastic constants, from strained cells in the ground state's own method, give the speeds and the Debye temperature. Cahill's model gives the conductivity of a glass, and Slack's formula a rough one for the crystal, with no scattering calculated and the anharmonicity guessed from Poisson's ratio. In our test on 51 measured crystals, with r²SCAN's elastic constants, Slack's was typically off by a factor of 2.6, either way. The ground state's own program gives the stresses. Our own scripts fit the elastic constants to them, and apply the published formulas.", "caveats": ["The ground state's runs didn't search the filling of the open d or f shell, so a state of lower energy, perhaps with a gap, may have been missed."]}, "structure": {"origin_choice": 2, "cell": {"a": 10.987}, "sites": [["Hg", "8a", 0.125, 0.125, 0.125], ["Cr", "16d", 0.5, 0.5, 0.5], ["Se", "32e", 0.2667, 0.2667, 0.2667]], "relaxed_in": "revPBE", "starting_structure": "a calculated one from the Materials Project"}, "values": {"longitudinal_sound_speed_of_a_polycrystal_in_km/s": 3.8, "shear_sound_speed_of_a_polycrystal_in_km/s": 1.95, "Debye_mean_of_the_sound_speeds_in_km/s": 2.17, "highest_sound_speed_in_any_direction_in_km/s": 4.0, "lowest_sound_speed_in_any_direction_in_km/s": 1.61, "acoustic_impedance_of_a_polycrystal_in_MRayl": 23.6, "Debye_temperature_from_the_elastic_constants_in_K": 225, "least_lattice_thermal_conductivity_at_300_K_by_Cahill's_model_in_W/(m_K)": 0.5, "lattice_thermal_conductivity_at_300_K_by_Slack's_formula_in_W/(m_K)": null}, "notes_on_the_results": {"notes": ["Sound, from the elastic constants by the DFT code's revPBE: in a polycrystal 3.80 km/s lengthwise and 1.95 in shear, from a bulk modulus of 58.3 GPa, a shear modulus of 23.7 GPa and a density of 6.21 g/cm³. Its acoustic impedance is 23.6 MRayl.", "The three waves' speeds in km/s are 3.58, 2.22 and 2.22 along a. Over all directions they range from 1.61 to 4.00.", "Debye temperature: 225 K, from a mean speed of 2.17 km/s, which is over the single crystal's directions and weights the slowest waves most.", "Cahill's model gives 0.50 W/(m K) at 300 K for the conductivity that its lattice would have as a glass, which is roughly the least that it could have.", "In revPBE it is a metal, whose electrons carry and scatter heat, so Slack's estimate is left out."]}, "run_times": {"this_calculation": ["revPBE relaxation in a fixed cell for the elastic constants, 3 runs (14 atoms, 9×9×9 k-mesh, spin-polarised): from 11 s (1 step) to 4.2 min (4 steps) on 16 vCPUs, summing to 6.7 min."]}}